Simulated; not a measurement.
{"formula": "BaBi2Ta2O9", "space_group": "I4/mmm", "property": "surface energy and band edges", "of": {"face": "(0 0 1)", "terminations": ["2 O, with Ta at 0.18 Å beneath it as cut", "BaO, with 2 O at 2.02 Å beneath it as cut"]}, "method": {"name": "r²SCAN on a slab, with HSE06 for the band edges that are marked so", "program": "dft", "known_error": "In our tests on ten faces, ionisation energies were on average 0.4 eV off in HSE06 and 0.8 in r²SCAN, and up to 1.1 and 1.7 too low (MgO), and seven faces' affinities 0.3 and 0.4 eV off on average, and up to 0.9 and 1.2; the surface energy is untested."}, "notes": ["The band edges are the crystal's own, and leave out the face's states in the gap, which either side may hold.", "The cut breaks 25.8 Ba–O (2.82 Å) and 6.5 Ta–O (2.20 Å) bonds per nm², for the two new faces together.", "The slab's two sides differ, so its energy and stress are their means, and any pair of numbers is in the order of the terminations.", "The slab is bare and stoichiometric. A learned potential (PET-OMat) chose its cut and starting positions, from which r²SCAN relaxed it, with its middle held. A reconstruction may have been missed.", "The remaining notes are on the crystal's structure and ground state.", "A real form can lie above another if it is made at high pressure or temperature. DFT can also misrank two forms, as r²SCAN puts rutile above anatase, and hcp Co above bcc.", "With spin–orbit coupling a gap in r²SCAN is usually too narrow, so it needn't be nearer the real one than the gap without."], "caution": "Some of these results are doubtful; see the notes after them.", "values": {"mean_surface_energy_J_per_m2": 1.04, "ionisation_energy_eV": [6.66, 3.26], "electron_affinity_eV": [4.04, 0.65], "ionisation_energy_hse06_eV": [7.36, 3.94], "electron_affinity_hse06_eV": [3.83, 0.41], "filled_surface_states_above_valence_top_eV": 0.92, "empty_surface_states_below_conduction_bottom_eV": 0.14, "mean_tensile_surface_stress_averaged_over_directions_N_per_m": 3.7, "outer_atoms_move_out_from_slab_middle_A": [{"O": -0.01}, {"Ba": -0.03, "O": -0.05}]}, "structure": {"cell": {"a": 3.936, "c": 24.772}, "sites": [["Ba", "2a", 0, 0, 0], ["Bi", "4e", 0, 0, 0.2013], ["Ta", "4e", 0, 0, 0.411], ["O", "2b", 0, 0, 0.5], ["O", "4d", 0, 0.5, 0.25], ["O", "4e", 0, 0, 0.3357], ["O", "8g", 0, 0.5, 0.0816]], "relaxed_in": "r²SCAN", "starting_structure": "a calculated one from the Materials Project", "slab": {"atoms": 28, "thickness_A": 24.8, "surface_cell": {"a": 3.94, "b": 3.94, "gamma": 90.0}}}, "ground_state": {"method": "r²SCAN", "program": "dft", "energy_above_hull_meV_per_atom": 17, "magnetic_order": "none"}, "notes_on_the_results": {"notes": ["Relaxed in a learned potential, the crystal itself gains a little by distorting, which may have lowered this surface energy by up to 0.09 J/m².", "The lowest of the face's empty states lies only 0.79 eV under the lower of the two vacuum levels. If it's on that side, it may reach well outside the face.", "The values leave out spin–orbit coupling, which takes the crystal's gap from 2.62 to 2.16 eV, and can move both band edges.", "The remaining notes are on the crystal's structure and ground state.", "The crystal lies 17 meV per atom above another structure of this formula, one built by analogy with a form of BaBi₂Nb₂O₉, in space group Cmc2_1.", "Without spin–orbit coupling, a wide gap in r²SCAN of an oxide of Bi is typically within about 10% of the measured edge of absorption."]}, "run_times": {"this_property": ["The learned potential PET-OMat, first guess at the structure, which DFT may not use (14 atoms): 9 s on 4 vCPUs (Intel Xeon).", "The learned potential PET-OMat, screening and relaxations of candidate slabs, 3 runs (at most 128 atoms): from 58 s (1 face) to 17 min (13 faces) on 16 vCPUs, summing to 22 min.", "r²SCAN single point, 8 runs: from 14 s (84 atoms, 2 k-points, cell with vacuum) to 3.1 min (70 atoms, 70 k-points, cell with vacuum) on 16 vCPUs (AMD EPYC), summing to 8.3 min.", "r²SCAN single point, 8 runs: from 13 s (14 atoms, 84 k-points) to 52 s (28 atoms, 36 k-points, cell with vacuum) on 4 vCPUs, summing to 3.8 min.", "r²SCAN relaxation in a fixed cell, 4 runs (cell with vacuum): from 12 s (28 atoms, 25 k-points, 6 steps) to 4.5 min (168 atoms, 6 k-points, 12 steps) on 16 vCPUs, summing to 8.4 min.", "r²SCAN relaxation in a fixed cell (14 atoms, 25 k-points, cell with vacuum, 6 steps): 19 s on 4 vCPUs (Intel Xeon).", "r²SCAN relaxation in a fixed cell (112 atoms, 6 k-points, cell with vacuum, 7 steps): 7 s on one H100 GPU.", "r²SCAN single point with band energies, 3 runs (cell with vacuum): from 16 s (28 atoms, 36 k-points, bands at 23 k-points) to 6.2 min (168 atoms, 6 k-points, bands at 17 k-points) on 16 vCPUs, summing to 8.4 min.", "r²SCAN single point with band energies (14 atoms, 49 k-points, bands at 1 k-point): 8 s on 4 vCPUs (Intel Xeon).", "HSE06 single point with band energies (14 atoms, 49 k-points, bands at 4 k-points): 12 s on 16 vCPUs (AMD EPYC).", "HSE06 single point, 2 runs (cell with vacuum): 18 s (14 atoms, 16 k-points) and 70 s (84 atoms, 2 k-points) on 16 vCPUs (AMD EPYC).", "Together these used 13 vCPU-hours and 7 s of an H100.", "These runs were for 4 cuts of its faces together."]}}